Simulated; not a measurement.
{"title": "Diffusion of Ti through IrSi, by Ir vacancies", "series": ["Guests in IrSi, on the Ir site", "Ti in silicides, on a metal's site"], "method": "Plane-wave PAW DFT in our DFT code, in a neutral periodic cell of the ideal crystal, of fixed size, at 0 K, with no zero-point energy or spin–orbit coupling. The learned potential PET-OMat-S 1.0 proposed starting structures, and gives none of the values. r²SCAN relaxed them with quicker settings: a 2×2×2 k-mesh, a smearing of 0.2 eV, coarser grids, larger cores for a host's late metals, and plane waves that fade out around 390 eV. r²SCAN's energies are single points at those structures, on a 6×6×5 mesh (interpolated from a coarser one) with that cutoff at 570 eV and a search for lower electronic and magnetic states, and are extrapolated from a smearing of 0.1 eV to none. PBEsol, RPBE and optB86b-vdW gave single points on the coarse mesh, with spin only where r²SCAN has moments and with those structures stretched to each one's own lattice, and take r²SCAN's correction for the mesh.", "search": "The potential found 19 forms and tried 98 paths between them. r²SCAN then made 25 relaxations, screened the saddles that could matter by single points, and made 29 climbing-image elastic bands, from bent starts. No saddle's vibrations were calculated. The search allows one vacancy, within 5.1 Å of the guest, and at most one host atom on a wrong site, so it leaves out clusters of vacancies. This is diffusion through the perfect lattice, while in a real film grain boundaries are often much faster.", "definitions": "The migration barrier is the highest saddle of the lowest path found on which the guest can travel without end, over the defect's lowest form. The pair has to travel as a whole, so the vacancy must also get round the guest, or leave it and come back. A binding energy is positive where the two attract. The activation energies are the highest saddle over the lone guest on its site, with and without the cost of making the vacancy, and hold at low temperature while few guests are paired. But where a vacancy costs less than the binding energy, most guests on these sites are paired in equilibrium, so the one with equilibrium vacancies counts from the pair, and equals the migration barrier. Clusters aren't allowed for. A guest that prefers another sort of site has to pay that difference too. A removed host atom goes to a reservoir at either of two limits. Each is where the host meets that pure element (face-centred cubic Ir; diamond-cubic Si) or, if that comes first, where the other element's vacancies cost nothing. Each method has its own limits, which are named as in r²SCAN. These are outer bounds, which ignore antisites, the host's other compounds and any that the guest would form. A relaxation volume is by how much the defect would swell the crystal at a fixed shape (which the bulk modulus also assumes), and directions are on the conventional cell's three axes.", "known_errors": "Against measurements, the main method's activation energies with equilibrium vacancies, taken at a pure element's chemical potential or midway between the two and not at these records' narrower limits, were 51% off on average (2.25 eV, and at worst 101% too high, for Mo in MoSi₂) for 10 cases in TiC, ZrC, NbC, NiAl, MoSi₂, TiSi₂, CoSi₂ and TiN, and 9 were too high. That misses our mark for the values. The other functionals erred alike. The cell's size and the search's limits explain a part. The rest, which wasn't tested, is probably that real samples are off stoichiometry, and diffuse by clusters of defects or along boundaries. So diffusion in a real film may be many decades faster. The barrier wasn't checked apart from the other terms. In tests, a final mesh 1.6 times as dense moved 9 barriers by 0.01 eV on average (0.4% of their size, and 0.03 eV at most), and 21 vacancies' formation energies by 0.03 eV on average (1.4% of their size, and 0.13 eV at most). Cells of twice the size moved 14 barriers by 0.09 eV on average (3.0% of their size, and 0.39 eV at most), and 12 vacancies' formation energies by 0.07 eV on average (2.3% of their size, and 0.29 eV at most). VASP in our DFT code's place moved 7 barriers by 0.01 eV on average (0.3% of their size, and 0.02 eV at most), and 4 vacancies' formation energies by 0.01 eV on average (0.3% of their size, and 0.02 eV at most). The search can miss a lower path or form. Of 53 routes that a test searched again, twice as hard and with other potentials, 4 ended with a saddle or a resting form over 0.1 eV lower, and 2 with one that much higher, by up to 23% of the barrier. Binding energies are less sure in proportion. The denser mesh moved 7 of them by 0.03 eV on average (9% of their size, and 0.06 eV at most), and the larger cells moved 10 by 0.04 eV (10%, and 0.14 eV at most).", "doubts": ["Some of these results are doubtful; see the notes after them."], "host": {"name": "IrSi", "structure": "MnP type", "space_group": "Pnma (62)", "r²SCAN lattice constants, Å": [5.54, 3.259, 6.265], "r²SCAN bulk modulus, GPa": 242, "supercell": "96 sites, at least 11.61 Å from their images", "formation energy, eV per atom": {"r²SCAN": -0.73, "PBEsol": -0.73, "RPBE": -0.66, "optB86b-vdW": -0.65}, "r²SCAN mean Bader charges, e": {"Ir": -1.32, "Si": 1.32}, "r²SCAN chemical potentials, in eV from the pure elements'": {"Ir-rich": {"Ir": 0.0, "Si": -1.46}, "Si-rich": {"Ir": -1.46, "Si": 0.0}}}, "values": {"migration barrier, eV": {"r²SCAN": 3.25, "PBEsol": 3.31, "RPBE": 2.95, "optB86b-vdW": 2.97}, "vacancy's formation energy, eV": {"against pure Ir": {"r²SCAN": 1.83, "PBEsol": 1.8, "RPBE": 1.65, "optB86b-vdW": 1.65}, "Ir-rich": {"r²SCAN": 1.83, "PBEsol": 1.8, "RPBE": 1.65, "optB86b-vdW": 1.65}, "Si-rich": {"r²SCAN": 0.37, "PBEsol": 0.34, "RPBE": 0.32, "optB86b-vdW": 0.36}}, "activation energy with equilibrium vacancies, eV": {"Ir-rich": {"r²SCAN": 4.86, "PBEsol": 4.86, "RPBE": 4.39, "optB86b-vdW": 4.4}, "Si-rich": {"r²SCAN": 3.4, "PBEsol": 3.41, "RPBE": 3.06, "optB86b-vdW": 3.1}}, "binding energy of the lowest pair, eV": {"r²SCAN": 0.22, "PBEsol": 0.24, "RPBE": 0.21, "optB86b-vdW": 0.23}, "activation energy at a fixed concentration of vacancies, eV": {"r²SCAN": 3.03, "PBEsol": 3.06, "RPBE": 2.74, "optB86b-vdW": 2.74}, "r²SCAN binding energy of a pair 4.5 Å apart, partly with the quicker settings, eV": 0.02, "the path's highest hop that moves the guest": {"in which": "the guest moves 3.41 Å", "its top over the lowest pair, eV": {"r²SCAN": 2.88, "PBEsol": 2.84, "RPBE": 2.63, "optB86b-vdW": 2.75}}, "directions": "That barrier is for travel along [0 1 0] or any equivalent. A vacancy that goes further than 5.1 Å from the guest wasn't tried, and might open more directions at that barrier.", "migration barrier within the (0 0 1) plane or any equivalent (an upper bound), eV": {"r²SCAN": 3.51, "PBEsol": 3.38, "RPBE": 3.15, "optB86b-vdW": 3.23}, "migration barrier in all three dimensions (an upper bound), eV": {"r²SCAN": 3.63, "PBEsol": 3.81, "RPBE": 3.41, "optB86b-vdW": 3.54}, "agreement": "r²SCAN, PBEsol, RPBE and optB86b-vdW put the migration barrier from 2.95 to 3.31 eV, a spread of 11% of r²SCAN's value."}, "rates": {"about": "Each is log₁₀ of a rate in s⁻¹, as ν exp(−E/kT) with that functional's energy. ν is 3.3 THz, the frequency in a sine-shaped well of the limiting hop's r²SCAN height, length and mass. That leaves out the entropy and the number of equivalent hops, which can add two or more decades, and an error of 0.1 eV is 0.75 decades at 400 °C.", "one pair's passages over the highest saddle": {"100 °C": {"r²SCAN": -31.4, "PBEsol": -32.2, "RPBE": -27.3, "optB86b-vdW": -27.6}, "400 °C": {"r²SCAN": -11.8, "PBEsol": -12.3, "RPBE": -9.6, "optB86b-vdW": -9.7}, "800 °C": {"r²SCAN": -2.8, "PBEsol": -3.0, "RPBE": -1.3, "optB86b-vdW": -1.4}}}, "the lowest form, in r²SCAN": {"form": "The guest is on a site of Ir, 0.11 Å from its centre. Empty site: Ir (4.1 Å from the guest).", "guest's nearest atoms' distances, Å": {"Si": [2.51, 2.59, 2.61, 2.62, 2.63, 2.64], "Ir": [2.68, 2.79, 2.79, 2.84, 3.11, 3.21]}, "guest's Bader charge, e": 1.49, "guest's Bader volume, Å³": 9.2, "guest's moment, μB": 0.0, "relaxation volume, Å³": -2.3, "atoms around the guest (x y z from it, Å)": "Si -1.05 1.55 1.67; Si -1.12 -1.70 1.60; Si -1.95 -0.01 -1.72; Si 0.92 0.08 2.45; Si 1.86 1.70 -0.77; Si 1.80 -1.75 -0.83; Ir 2.60 -0.06 0.62; Ir -0.03 1.48 -2.36; Ir -2.72 0.04 0.63; Ir -0.04 -1.51 -2.41; Ir 0.01 3.11 0.19; Ir -0.01 -3.21 0.11"}, "the highest saddle, in r²SCAN": {"on a hop in which": "an atom of Ir moves 2.69 Å", "guest's nearest atoms' distances, Å": {"Si": [2.49, 2.57, 2.6, 2.63, 2.66, 2.77], "Ir": [2.67, 2.76, 2.77, 2.84, 3.0, 3.03]}, "guest's Bader charge, e": 1.49, "guest's Bader volume, Å³": 9.1, "guest's moment, μB": 0.0, "relaxation volume, Å³": 0.2, "atoms around the guest (x y z from it, Å)": "Si -1.01 -1.12 1.98; Si -1.11 1.56 1.71; Si 1.87 1.62 -0.80; Si -2.00 -0.11 -1.71; Si 1.74 -1.87 -0.73; Ir 2.59 -0.13 0.63; Ir -0.05 1.44 -2.35; Ir -0.08 -1.54 -2.30; Si 1.08 -0.12 2.55; Ir -2.77 -0.17 0.60; Ir -1.11 -2.76 0.39; Ir -0.02 3.03 0.15"}, "path": {"about": "Energies here are r²SCAN's with the quicker settings, over form A, which is the lowest with the final ones. These hops can be repeated without end, and each round advances the guest by 1.63 Å along [0 1 0] on average.", "forms": {"A": {"energy, eV": 0.0, "form": "The guest is on a site of Ir, 0.11 Å from its centre. Empty site: Ir (4.1 Å from the guest)."}, "B": {"energy, eV": 0.2, "form": "The guest is on a site of Ir, 0.14 Å from its centre. Empty site: Ir (4.6 Å from the guest)."}, "C": {"energy, eV": 0.18, "form": "The guest is on a site of Ir, 0.18 Å from its centre. Empty site: Ir (4.4 Å from the guest)."}, "D": {"energy, eV": 0.97, "form": "The guest is on a site of Ir, 0.2 Å from its centre. Empty site: Ir (3.3 Å from the guest)."}}, "hops": [{"from": "A", "to": "B", "in which": "an atom of Ir moves 2.64 Å", "top, eV": 3.09}, {"from": "B", "to": "C", "in which": "an atom of Ir moves 2.88 Å", "top, eV": 3.26}, {"from": "C", "to": "D", "in which": "an atom of Ir moves 2.69 Å", "top, eV": 3.26}, {"from": "D", "to": "D", "in which": "the guest moves 3.41 Å", "top, eV": 2.87}, {"from": "D", "to": "C", "in which": "an atom of Ir moves 2.69 Å", "top, eV": 3.26}, {"from": "C", "to": "B", "in which": "an atom of Ir moves 2.88 Å", "top, eV": 3.26}, {"from": "B", "to": "A", "in which": "an atom of Ir moves 2.64 Å", "top, eV": 3.09}, {"from": "A", "to": "A", "in which": "the guest moves 4.22 Å", "top, eV": 2.6}]}, "notes_on_the_results": {"doubts": ["A host atom's hop limits the path, and atoms can take wrong sites well under its top. Cycles with two host atoms on wrong sites weren't tried, so the barrier is an upper bound."]}, "run_times": ["r²SCAN relaxation of the perfect supercell, in our DFT code (96 atoms): 40 s on 16 vCPUs (AMD EPYC).", "r²SCAN single points at the full cutoff, on the fine mesh with a search for lower electronic states, and on the coarse mesh, in our DFT code, 15 runs (95 to 96 atoms): 30 to 45 s each on one H100.", "single points in PBEsol, RPBE, optB86b-vdW, in our DFT code, 4 runs (95 to 96 atoms): 10 to 55 s each on one H100.", "relaxations of a reference crystal or molecule in each functional, in our DFT code, 8 runs (1 to 8 atoms): 8 to 105 s each on 8 vCPUs (AMD EPYC).", "a search for forms and paths with the learned potential PET-OMat-S 1.0, which only proposes structures (95 atoms): 851 s on 8 vCPUs (Intel Xeon).", "a stretch of the search for the lowest path, which is many r²SCAN relaxations and elastic bands, in our DFT code (95 atoms): 499 s on one H100.", "a search for single sites' forms with the learned potential PET-OMat-S 1.0, which only proposes structures, 2 runs (95 to 96 atoms): 56 to 237 s each on 4 vCPUs (AMD EPYC, Intel Xeon).", "r²SCAN relaxations of one site, in our DFT code, 2 runs (95 to 96 atoms): 61 to 121 s each on 8 vCPUs (AMD EPYC, Intel Xeon 6975P-C)."]}